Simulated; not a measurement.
{"layers_of": "Cp", "formula": "C5H5", "series": "Only the coverage changes.", "abbreviations": {"Cp": "cyclopentadienyl, C5H5"}, "face": "NiSi₂(111)", "about": "Part of a network of reactions for the thermal atomic layer deposition of NiSi2 on itself. The slab was cut from the crystal at rev-vdW-DF2's lattice (a = 5.437 Å), and is 10.9 Å thick, with its lowest 50% of atoms held and Si outermost. In rev-vdW-DF2 it had the lowest surface energy of 18 endings of 9 low-index faces that aren't polar, each in its smallest cell, at chemical potentials midway between those of the film's equilibria with its two neighbouring solids. In rev-vdW-DF2's tests of this slab with Cl, CO and an adatom, a finer k-mesh than the energies' moved an energy of adsorption by up to 0.02 eV (2.5%), a wider cell (where the site was the same) by 0.009 eV (1.1%), and more held layers by 0.01 eV (1.2%), where the percentages are of those energies' mean size.", "method": "Plane-wave PAW DFT in our DFT code. rev-vdW-DF2 made the structures and vibrations, from starts that learned potentials proposed, and r²SCAN+rVV10, optB88-vdW and RPBE are single points on those structures. optB88-vdW is close kin to rev-vdW-DF2, so their agreement shows little. RPBE has no dispersion, so it binds large fragments too weakly, to the slab and to each other. A star marks what is adsorbed. Energies are electronic, with no zero-point energy unless they say so. PET-MAD ran with D3 dispersion. The slab is Ni48Si96, with its lowest 72 atoms held, in a cell of 1.54 nm² by 30 Å, with a dipole correction. Its k-mesh is 2×2 shifted for structures and 2×2 shifted for energies, which are extrapolated from a Gaussian smearing of 0.2 eV. Each energy had a search for lower electronic states. rev-vdW-DF2's also tested for a magnet, and the other methods have spin only where it found one. Each layer is the lowest that was found with every copy whole and touching the slab, and with no atom of the slab over about 1.8 Å from its site. It has to repeat with the cell, so an order that doesn't fit is missed. Copies may not come within bonding distance, of about 1.25 single bonds, except by metal, Si or B atoms, or as bare P. Nothing here tests a layer against breaking up, or against a compound of the film. The cell holds only a few copies, and some counts can't pack evenly in it. So where the binding jumps, and by how much, depends on the cell as well as on the ligand. ", "known_errors": ["Against 9 binding energies of H, O and small molecules on Ru, Rh and Ir, derived from measurements, the mean absolute error was 0.33 eV (29% of the mean size) in rev-vdW-DF2, 0.49 (43%) in r²SCAN+rVV10, 0.33 (29%) in optB88-vdW and 0.29 (25%) in RPBE. In rev-vdW-DF2, all of them were too strong. RPBE's error is mostly that of NH₃ and two alkanes, which it binds too weakly or not at all. In rev-vdW-DF2, 7 differences between them of over 0.2 eV (0.61 on average) were 25% off, and 100% had the right sign. So rev-vdW-DF2 missed our pass mark (0.2 eV and 25%, with differences under 50% off and 85% right in sign). Trends between faces are barely tested. No measured case had a halogen, a precursor or a large ligand, or was on Mo or a compound.", "Against the 7 densest layers seen in vacuum on Ru and Rh, the mean absolute error was 0.10 of a layer (17% of the mean size) in rev-vdW-DF2, 0.14 (23%) in r²SCAN+rVV10, 0.10 (17%) in optB88-vdW and 0.08 (14%) in RPBE. Ours end where one more molecule binds by under 30 kT, partly at assumed temperatures, and Cl's and Br's were 56% and 31% too dense in rev-vdW-DF2, though slow sticking may limit the measured ones. Against 2 measured falls of binding with coverage on Ru, the mean absolute error was 0.18 eV (41% of the mean size) in rev-vdW-DF2, 0.15 (34%) in r²SCAN+rVV10, 0.18 (40%) in optB88-vdW and 0.07 (16%) in RPBE. So rev-vdW-DF2 met our pass mark (20% in the layers, and 0.2 eV and 50% in the falls). No measured case was of a large ligand, or on Mo or a compound.", "For 42 random fragments and faces, a search twice as long from another seed differed by 0.010 eV a copy on average over 216 counts (4% of their mean change with coverage), and 0.24 at worst, where no atom of the slab had moved by over 0.8 Å. Where one had, it was 0.037 eV a copy on average over 69 counts (11% of their mean change with coverage), and 0.23 at worst.", "In 54 random cases with no spin in the narrower cells, VASP's r²SCAN+rVV10 gave the changes in a copy's mean energy with coverage within 0.011 eV of this program's on average (2.4% of their mean size), and 0.05 eV at worst."], "search": "At each count the learned potential PET-MAD began 64 to 112 relaxations, of ordered and random arrangements and of changes to the lowest. Another learned potential also ranked the lowest, with short anneals. DFT relaxed up to 4 of each count, and a lower one may exist.", "reaction": "5 CH4(g) → (Cp)* + 7.5 H2(g)", "how_to_read": "A further copy's energy is the mean for those added since the row before. Structures have z from the clean slab's highest atom, and leave out H. Distances between copies leave out H.", "clean_face_in_rev-vdW-DF2": {"sides_Å": [[13.32, 0.0], [-6.66, 11.53]], "repeats_of_its_smallest_cell": 12, "work_function_eV": 4.74, "highest_atoms_Å": "Si -1.11 9.62 -1.45; Si -1.11 5.77 -1.45; Si 2.22 7.70 -1.45; Si 5.55 9.62 -1.45; Si 2.22 3.85 -1.45; Si 5.55 5.77 -1.45; Si 8.88 7.69 -1.45; Si 2.22 0.01 -1.45; Si 5.55 1.93 -1.45; Si 8.88 3.85 -1.45; Si 8.88 0.01 -1.45; Si 12.21 1.93 -1.45; Ni -2.22 7.69 -0.73; Ni 11.10 3.85 -0.73; Ni 1.11 5.77 -0.73; Ni 4.44 7.69 -0.73; Ni 1.11 1.93 -0.73; Ni 4.44 3.85 -0.73; Ni 7.77 5.77 -0.73; Ni 7.77 9.62 -0.73; Ni 4.44 0.01 -0.73; Ni 7.77 1.93 -0.73; Ni 1.11 9.62 -0.73; Ni 11.10 0.01 -0.73; Si -3.33 9.62 0.00; Si -3.33 5.77 0.00; Si 0.00 7.70 0.00; Si 3.33 9.62 0.00; Si 0.00 3.85 0.00; Si 3.33 5.77 0.00; Si 6.66 7.69 0.00; Si 0.00 0.00 0.00; Si 3.33 1.93 0.00; Si 6.66 3.85 0.00; Si 6.66 0.01 0.00; Si 9.99 1.93 0.00"}, "layers": [{"copies": 1, "per_nm²": 0.7, "each_further_copy_eV": {"rev-vdW-DF2": 5.2, "r²SCAN+rVV10": 5.87, "optB88-vdW": 5.11, "RPBE": 6.52, "range": "1.41 eV, 25% of their mean size (0.76 eV without RPBE)", "signs": "agree"}, "in_rev-vdW-DF2": {"copies_by_their_bonds": {"C to 1 Si": 1}, "bonds_to_the_slab_Å": {"C–Si": "1.98"}, "mean_bader_charge_e": -0.53, "work_function_eV": 4.57, "largest_move_of_a_slab_atom_Å": 0.07, "structure_Å": "C -8.68 12.32 2.97; C -7.48 12.72 2.47; C -6.72 11.53 2.04; C -7.55 10.39 2.46; C -8.73 10.87 2.98"}}, {"copies": 2, "per_nm²": 1.3, "each_further_copy_eV": {"rev-vdW-DF2": 5.44, "r²SCAN+rVV10": 5.99, "optB88-vdW": 5.41, "RPBE": 7.13, "range": "1.72 eV, 29% of their mean size (0.58 eV without RPBE)", "signs": "agree"}, "mean_of_all_copies_eV": {"rev-vdW-DF2": 5.32, "r²SCAN+rVV10": 5.93, "optB88-vdW": 5.26, "RPBE": 6.82}, "in_rev-vdW-DF2": {"copies_by_their_bonds": {"C to 1 Si (×3)": 2}, "bonds_to_the_slab_Å": {"C–Si": "1.98 to 2.01"}, "to_the_nearest_other_copy_Å": "4.54", "mean_bader_charge_e": -1.55, "work_function_eV": 4.15, "largest_move_of_a_slab_atom_Å": 0.39, "structure_Å": "C 5.16 7.71 1.61; C 4.18 8.93 1.74; C 3.07 8.37 2.55; C 3.07 7.02 2.54; C 4.19 6.48 1.72; C 7.40 1.31 1.61; C 8.95 1.53 1.72; C 9.05 2.76 2.55; C 7.88 3.45 2.56; C 6.84 2.77 1.74"}}, {"copies": 3, "per_nm²": 2.0, "each_further_copy_eV": {"rev-vdW-DF2": 5.42, "r²SCAN+rVV10": 6.01, "optB88-vdW": 5.35, "RPBE": 6.95, "range": "1.60 eV, 27% of their mean size (0.66 eV without RPBE)", "signs": "agree"}, "mean_of_all_copies_eV": {"rev-vdW-DF2": 5.35, "r²SCAN+rVV10": 5.95, "optB88-vdW": 5.29, "RPBE": 6.87}, "in_rev-vdW-DF2": {"copies_by_their_bonds": {"C to 1 Si (×3)": 3}, "bonds_to_the_slab_Å": {"C–Si": "1.98 to 2.02"}, "to_the_nearest_other_copy_Å": "4.55", "mean_bader_charge_e": -1.55, "work_function_eV": 3.99, "largest_move_of_a_slab_atom_Å": 0.36, "structure_Å": "C 0.75 2.58 1.63; C 2.30 2.35 1.76; C 2.38 1.11 2.58; C 1.21 0.43 2.58; C 0.18 1.12 1.75; C 5.19 7.70 1.63; C 4.21 8.93 1.76; C 3.10 8.38 2.58; C 3.10 7.03 2.57; C 4.21 6.48 1.75; C 7.41 1.30 1.63; C 8.96 1.53 1.76; C 9.04 2.77 2.57; C 7.87 3.45 2.57; C 6.84 2.76 1.76"}}, {"copies": 4, "per_nm²": 2.6, "each_further_copy_eV": {"rev-vdW-DF2": 5.5, "r²SCAN+rVV10": 6.11, "optB88-vdW": 5.38, "RPBE": 7.01, "range": "1.63 eV, 27% of their mean size (0.73 eV without RPBE)", "signs": "agree"}, "mean_of_all_copies_eV": {"rev-vdW-DF2": 5.39, "r²SCAN+rVV10": 5.99, "optB88-vdW": 5.31, "RPBE": 6.9}, "in_rev-vdW-DF2": {"copies_by_their_bonds": {"C to 1 Si (×3)": 3, "C to 1 Si": 1}, "bonds_to_the_slab_Å": {"C–Si": "1.98 to 2.02"}, "to_the_nearest_other_copy_Å": "3.82 to 3.94", "mean_bader_charge_e": -1.32, "work_function_eV": 4.07, "largest_move_of_a_slab_atom_Å": 0.35, "structure_Å": "C 0.77 2.56 1.65; C 2.31 2.30 1.78; C 2.37 1.05 2.58; C 1.19 0.39 2.56; C 0.18 1.11 1.74; C 4.77 5.98 2.55; C 5.05 7.22 3.04; C 3.85 8.03 3.01; C 2.83 7.28 2.49; C 3.36 5.96 2.10; C 7.43 1.29 1.65; C 8.98 1.54 1.77; C 9.05 2.76 2.60; C 7.88 3.44 2.60; C 6.86 2.75 1.76; C -2.59 7.07 1.66; C -3.16 8.53 1.79; C -2.14 9.20 2.63; C -0.97 8.52 2.63; C -1.04 7.30 1.78"}}, {"copies": 5, "per_nm²": 3.3, "each_further_copy_eV": {"rev-vdW-DF2": 5.9, "r²SCAN+rVV10": 6.63, "optB88-vdW": 5.7, "RPBE": 7.38, "range": "1.68 eV, 26% of their mean size (0.93 eV without RPBE)", "signs": "agree"}, "mean_of_all_copies_eV": {"rev-vdW-DF2": 5.49, "r²SCAN+rVV10": 6.12, "optB88-vdW": 5.39, "RPBE": 7.0}, "in_rev-vdW-DF2": {"copies_by_their_bonds": {"C to 1 Si": 3, "C to 1 Si (×3)": 2}, "bonds_to_the_slab_Å": {"C–Si": "1.96 to 2.03"}, "to_the_nearest_other_copy_Å": "3.25 to 3.52", "mean_bader_charge_e": -0.97, "work_function_eV": 4.21, "largest_move_of_a_slab_atom_Å": 0.39, "structure_Å": "C -5.14 10.51 3.28; C -4.06 10.96 2.57; C -3.32 9.79 2.05; C -4.04 8.62 2.59; C -5.13 9.06 3.29; C 0.05 7.20 4.31; C -0.55 7.89 3.31; C 0.39 8.00 2.16; C 1.58 7.23 2.61; C 1.37 6.77 3.87; C 3.28 11.84 3.36; C 4.66 11.38 3.35; C 4.74 10.24 2.60; C 3.39 9.90 2.08; C 2.52 10.99 2.61; C -2.65 3.14 1.56; C -3.21 4.58 1.74; C -2.23 5.18 2.67; C -1.05 4.51 2.65; C -1.11 3.35 1.73; C 4.10 3.19 1.58; C 3.53 4.64 1.74; C 4.55 5.30 2.59; C 5.72 4.63 2.59; C 5.65 3.42 1.73"}}, {"copies": 6, "per_nm²": 3.9, "each_further_copy_eV": {"rev-vdW-DF2": 5.25, "r²SCAN+rVV10": 6.01, "optB88-vdW": 4.97, "RPBE": 6.39, "range": "1.42 eV, 25% of their mean size (1.04 eV without RPBE)", "signs": "agree"}, "mean_of_all_copies_eV": {"rev-vdW-DF2": 5.45, "r²SCAN+rVV10": 6.1, "optB88-vdW": 5.32, "RPBE": 6.9}, "in_rev-vdW-DF2": {"copies_by_their_bonds": {"C to 1 Si": 6}, "bonds_to_the_slab_Å": {"C–Si": "1.94"}, "to_the_nearest_other_copy_Å": "3.26", "mean_bader_charge_e": -0.61, "work_function_eV": 4.36, "largest_move_of_a_slab_atom_Å": 0.07, "structure_Å": "C 1.12 0.62 3.78; C 1.31 -0.11 2.65; C 0.00 -0.30 1.97; C -0.97 0.43 2.85; C -0.29 0.94 3.91; C 1.09 8.32 3.79; C 1.29 7.58 2.66; C -0.02 7.39 1.97; C -0.99 8.12 2.84; C -0.32 8.63 3.91; C 7.73 4.47 3.79; C 7.93 3.74 2.66; C 6.63 3.54 1.97; C 5.65 4.27 2.83; C 6.31 4.78 3.91; C 7.76 8.31 3.79; C 7.95 7.58 2.66; C 6.64 7.39 1.97; C 5.67 8.12 2.84; C 6.35 8.63 3.91; C 7.76 0.63 3.79; C 7.96 -0.11 2.65; C 6.65 -0.30 1.97; C 5.68 0.42 2.84; C 6.35 0.94 3.91; C 1.08 4.47 3.79; C -0.33 4.78 3.91; C -1.00 4.27 2.84; C -0.02 3.55 1.97; C 1.28 3.74 2.66"}}, {"copies": 7, "per_nm²": 4.6, "each_further_copy_eV": {"rev-vdW-DF2": 7.67, "r²SCAN+rVV10": 8.22, "optB88-vdW": 7.76, "RPBE": 10.76, "range": "3.09 eV, 36% of their mean size (0.55 eV without RPBE)", "signs": "agree"}, "mean_of_all_copies_eV": {"rev-vdW-DF2": 5.77, "r²SCAN+rVV10": 6.4, "optB88-vdW": 5.67, "RPBE": 7.45}, "in_rev-vdW-DF2": {"copies_by_their_bonds": {"C to 1 Si": 4, "C to 1 Si (×3)": 2, "C to 1 Ni; C to 1 Si (×2)": 1}, "bonds_to_the_slab_Å": {"C–Ni": "2.09", "C–Si": "1.93 to 2.05"}, "to_the_nearest_other_copy_Å": "3.13 to 3.26", "mean_bader_charge_e": -0.96, "work_function_eV": 4.09, "largest_move_of_a_slab_atom_Å": 0.46, "structure_Å": "C 2.31 0.47 3.64; C 1.06 0.32 4.35; C 0.14 -0.25 3.52; C 0.77 -0.50 2.19; C 2.16 -0.01 2.38; C 4.76 1.95 1.61; C 5.73 3.15 1.81; C 6.68 2.59 2.82; C 6.68 1.24 2.81; C 5.70 0.71 1.83; C 2.79 9.90 4.37; C 3.27 10.55 3.28; C 2.48 10.17 2.09; C 1.48 9.22 2.63; C 1.68 9.05 3.97; C -1.46 7.70 1.49; C -2.43 6.50 1.66; C -3.43 7.05 2.61; C -3.42 8.40 2.61; C -2.41 8.93 1.65; C 1.53 3.73 2.54; C 2.70 4.39 2.57; C 2.65 5.68 1.84; C 1.17 5.81 1.45; C 0.49 4.50 1.82; C 4.94 7.40 3.70; C 5.63 6.12 3.66; C 6.62 6.19 2.73; C 6.62 7.54 2.11; C 5.50 8.24 2.79; C 11.61 2.86 3.54; C 10.56 3.86 3.51; C 9.65 3.53 2.55; C 10.03 2.21 1.96; C 11.34 1.92 2.61"}}, {"copies": 8, "per_nm²": 5.2, "each_further_copy_eV": {"rev-vdW-DF2": 6.82, "r²SCAN+rVV10": 7.69, "optB88-vdW": 6.44, "RPBE": 8.04, "range": "1.60 eV, 22% of their mean size (1.25 eV without RPBE)", "signs": "agree"}, "mean_of_all_copies_eV": {"rev-vdW-DF2": 5.9, "r²SCAN+rVV10": 6.56, "optB88-vdW": 5.76, "RPBE": 7.52}, "in_rev-vdW-DF2": {"copies_by_their_bonds": {"C to 1 Si": 8}, "bonds_to_the_slab_Å": {"C–Si": "1.91 to 2.00"}, "to_the_nearest_other_copy_Å": "2.84 to 3.06", "mean_bader_charge_e": -0.6, "work_function_eV": 4.28, "largest_move_of_a_slab_atom_Å": 0.26, "structure_Å": "C 2.01 -0.21 3.75; C 1.71 -0.69 2.52; C 0.33 -0.27 2.13; C -0.07 0.60 3.29; C 0.90 0.59 4.23; C -0.18 7.73 4.29; C 0.15 7.01 3.18; C -0.75 7.39 2.06; C -1.62 8.44 2.66; C -1.26 8.63 3.96; C 8.42 4.04 3.65; C 8.25 3.30 2.53; C 6.90 3.56 1.96; C 6.35 4.60 2.88; C 7.24 4.84 3.88; C 8.17 8.08 3.79; C 8.26 7.51 2.56; C 6.91 7.48 1.95; C 6.05 8.19 2.93; C 6.80 8.50 4.03; C 6.47 1.12 4.11; C 7.22 0.51 3.16; C 6.31 -0.04 2.10; C 4.96 0.40 2.55; C 5.08 1.06 3.74; C 0.07 4.00 4.04; C -1.30 4.46 3.86; C -1.73 4.12 2.61; C -0.64 3.40 1.91; C 0.46 3.36 2.90; C 2.79 9.59 4.05; C 2.23 9.42 2.82; C 2.87 10.34 1.87; C 3.85 11.09 2.68; C 3.79 10.64 3.97; C 3.54 5.68 4.35; C 3.62 4.24 4.16; C 3.42 3.96 2.84; C 3.07 5.23 2.12; C 3.25 6.27 3.17"}}, {"copies": 9, "per_nm²": 5.9, "each_further_copy_eV": {"rev-vdW-DF2": 9.16, "r²SCAN+rVV10": 9.75, "optB88-vdW": 9.2, "RPBE": 11.91, "range": "2.75 eV, 27% of their mean size (0.59 eV without RPBE)", "signs": "agree"}, "mean_of_all_copies_eV": {"rev-vdW-DF2": 6.26, "r²SCAN+rVV10": 6.92, "optB88-vdW": 6.15, "RPBE": 8.01}, "in_rev-vdW-DF2": {"copies_by_their_bonds": {"C to 1 Si": 8, "C to 1 Si (×2)": 1}, "bonds_to_the_slab_Å": {"C–Si": "1.94 to 2.01"}, "to_the_nearest_other_copy_Å": "2.63 to 3.04", "mean_bader_charge_e": -0.62, "work_function_eV": 3.83, "largest_move_of_a_slab_atom_Å": 0.27, "structure_Å": "C 3.06 6.20 2.00; C 4.24 6.21 2.89; C 3.84 5.88 4.15; C 2.42 5.61 4.14; C 1.94 5.75 2.87; C 8.44 0.72 3.93; C 7.40 0.26 3.15; C 7.55 0.78 1.76; C 9.06 1.22 1.72; C 9.37 1.40 3.14; C 6.34 8.38 3.95; C 6.37 8.82 2.66; C 7.25 7.93 1.88; C 7.74 6.94 2.86; C 7.20 7.23 4.08; C 0.22 0.59 1.93; C 1.28 0.21 2.89; C 0.73 0.10 4.13; C -0.69 0.36 4.04; C -1.00 0.64 2.75; C -2.83 8.51 3.99; C -1.48 8.60 3.47; C -1.50 9.31 2.30; C -2.90 9.71 2.00; C -3.67 9.15 3.14; C 7.05 3.59 4.22; C 8.41 3.76 3.78; C 8.42 4.02 2.44; C 7.01 4.14 1.95; C 6.21 3.76 3.16; C -0.51 4.20 4.39; C -1.34 5.28 3.90; C -1.47 5.16 2.55; C -0.77 3.92 2.09; C -0.11 3.43 3.35; C 3.17 2.39 4.10; C 3.01 2.85 2.83; C 3.87 2.08 1.92; C 4.49 1.06 2.79; C 4.10 1.28 4.07; C 1.88 8.62 4.12; C 1.62 8.71 2.78; C 2.66 9.58 2.14; C 3.57 9.88 3.27; C 3.10 9.32 4.41"}}, {"copies": 10, "per_nm²": 6.5, "each_further_copy_eV": {"rev-vdW-DF2": 9.38, "r²SCAN+rVV10": 10.03, "optB88-vdW": 9.43, "RPBE": 12.49, "range": "3.11 eV, 30% of their mean size (0.65 eV without RPBE)", "signs": "agree"}, "mean_of_all_copies_eV": {"rev-vdW-DF2": 6.57, "r²SCAN+rVV10": 7.23, "optB88-vdW": 6.47, "RPBE": 8.46}, "in_rev-vdW-DF2": {"copies_by_their_bonds": {"C to 1 Si": 8, "C to 1 Si (×2)": 2}, "bonds_to_the_slab_Å": {"C–Si": "1.93 to 2.10"}, "to_the_nearest_other_copy_Å": "2.65 to 2.96", "mean_bader_charge_e": -0.63, "work_function_eV": 3.48, "largest_move_of_a_slab_atom_Å": 0.27, "structure_Å": "C -0.24 3.65 4.35; C -1.64 3.70 4.08; C -1.85 3.55 2.73; C -0.56 3.25 2.08; C 0.40 3.36 3.18; C 3.36 2.45 4.01; C 3.35 2.94 2.73; C 4.09 2.04 1.86; C 4.56 0.98 2.76; C 4.14 1.24 4.03; C 6.94 7.83 4.55; C 6.76 8.64 3.47; C 7.32 7.99 2.25; C 7.87 6.74 2.79; C 7.63 6.64 4.13; C -2.78 9.33 4.21; C -1.46 9.37 3.63; C -1.59 9.62 2.29; C -3.01 9.83 1.95; C -3.70 9.56 3.25; C 1.98 8.83 4.05; C 1.64 9.17 2.76; C 2.88 9.51 2.02; C 3.94 9.17 2.98; C 3.40 8.84 4.18; C 8.66 0.56 3.88; C 7.51 0.25 3.17; C 7.61 0.75 1.78; C 9.11 1.13 1.65; C 9.58 1.15 3.02; C -1.53 6.50 3.95; C -2.61 6.09 3.19; C -2.44 6.52 1.79; C -0.91 6.77 1.71; C -0.53 6.94 3.11; C 3.23 6.24 2.02; C 4.44 6.25 2.87; C 4.09 5.86 4.13; C 2.68 5.58 4.17; C 2.17 5.74 2.91; C 7.05 3.34 4.15; C 8.38 3.51 3.62; C 8.29 3.91 2.32; C 6.87 4.07 1.95; C 6.16 3.64 3.18; C 1.22 0.39 2.76; C 0.13 -0.12 1.89; C -1.08 0.05 2.72; C -0.72 0.45 3.97; C 0.71 0.65 3.99"}}], "denser_layers": "The search stopped once further copies bound over 3.5 eV more weakly than a lone one on PET-MAD. Beyond 8 in the cell further copies bind over 3.5 eV more weakly than a lone one in rev-vdW-DF2, so those rows are forced packings. A real layer may saturate well before that.", "unevenness": "In rev-vdW-DF2 these counts lie above patches of a thinner and a denser layer: 5 (0.32 eV a cell), 7 (0.43 eV a cell). Either the copies gather into islands, or the cell or the search missed a lower arrangement.", "lower_structures": ["In rev-vdW-DF2, with 10 in the cell, a start in which two copies came within bonding distance ended 2.54 eV a cell lower, so that layer is at best metastable."], "whether_the_methods_agree_on_further_copies": {"margin_eV": 0.05, "on_each_member's_sign": {"agree": 10, "disagree": 0}, "on_each_pair's_order": {"agree": 39, "disagree": 2, "too_close_to_tell": 4}}, "run_times": ["a search for a fragment's layers with the learned potential PET-MAD (244 atoms): 8,137 s on 16 vCPUs (AMD EPYC).", "anneals by molecular dynamics, and relaxations with a learned potential, and not DFT, 10 runs (154 to 244 atoms): 42 to 128 s each on one shared H100.", "relaxations with a learned potential, and not DFT, 10 runs (154 to 244 atoms): 1 to 3 s each on one shared H100.", "rev-vdW-DF2 relaxation of a slab in our DFT code, 41 runs (144 to 244 atoms): 56 to 1,431 s each on 16 vCPUs (AMD EPYC, Intel Xeon).", "rev-vdW-DF2 single point on a slab in our DFT code, with a search for lower electronic states, 12 runs (144 to 244 atoms): 43 to 939 s each on 16 vCPUs (AMD EPYC).", "r²SCAN+rVV10 single point on a slab in our DFT code, with a search for lower electronic states, 11 runs (144 to 244 atoms): 229 to 480 s each on 16 vCPUs (AMD EPYC).", "optB88-vdW single point on a slab in our DFT code, with a search for lower electronic states, 11 runs (144 to 244 atoms): 49 to 109 s each on 16 vCPUs (AMD EPYC).", "RPBE single point on a slab in our DFT code, with a search for lower electronic states, 11 runs (144 to 244 atoms): 35 to 85 s each on 16 vCPUs (AMD EPYC)."]}